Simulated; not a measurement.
{"material": "amorphous MgO on monolayer MoTe₂", "family": "amorphous insulators on monolayer channels", "design": {"channel": "MoTe2", "host": "Mg", "guest": null, "share": 0.5, "nitrogen": 0}, "what": "one periodic stack of amorphous MgO and monolayer MoTe₂, with two interfaces", "formula": "Mg90Mo12H8O94Te24", "method": "A stack is periodic, with one perfect trigonal prismatic sheet of 12 formula units between the two faces of a film of the insulator. The film was melted and quenched alone by the learned potential PET-MAD, with every mass set to 25 u, and four hydrogens on each face, which extra anions balance (two H₂O in an oxide). Restraints kept it within 21 Å, the anions apart, and each hydrogen on an anion near its face. That potential, with D3's dispersion, laid the sheet on the film and set the stack's height. Then r²SCAN+rVV10 relaxed its atoms for up to about eight steps at Γ, and r²SCAN at one other k-point lined up the sheet and the film's middle by the potentials at their atoms. The insulator's edges are medians over 6 cells of the glass alone, which PET-MAD quenched and r²SCAN relaxed. They are from PBE0 with 1/ε∞ of exact exchange, in one snapshot of PET-MAD's zero-point and 300 K vibrations. The sheet is cut from the 2H crystal, as r²SCAN+rVV10 relaxes that. Its edges are the free sheet's in HSE06, each moved as spin–orbit coupling moves r²SCAN's. The code is our DFT code, but for the crystal, the spin–orbit shifts and the glass's ε∞, which are VASP's.", "check_against_measurements": {"summary": "This method failed its check, against 20 barriers for holes by photoemission on MoS₂ and WS₂ of one or more layers. A change of insulator was 1.31 eV off (root mean square), where 0.5 was allowed and predicting no change gives 1.28. The values were 1.0 eV off, and the worst, one each of TiO₂ and ZnO, 2.5 eV. Three changes of channel on silica were 0.95 eV off, against 0.57. Six conduction edges by internal photoemission were from 0.4 eV too low to 1.4 eV too high. These figures are from before hydrogen was tethered to the anions in the melt. The channel's gap, which the barrier for electrons subtracts, is unchecked, as are the density, the permittivity and the bonds.", "properties": {}}, "caveats": ["The barriers rest on the dipoles of the film's faces, which the potential and the assumed amount of hydrogen set, and the standard errors leave that out. The potential feels no long-range field, and nothing keeps a film unpolarised. So a stack's barriers are for the film's middle, between faces whose own can differ by 2 eV. An insulator that is grown on a sheet may meet it quite differently, and its screening of the sheet's gap isn't included.", "A stack has a gap if r²SCAN gives it over 0.3 eV at its one k-point. The others are averaged in, and the mean is unsound if they are the majority.", "By our own rule, a cell is partly crystallised if its cations' strongest Bragg peak is over half a perfect crystal's. Glassy ones have 0.15 to 0.4 of it, and some lie between.", "The hybrid's gaps of these glasses can miss those of real films by about 2 eV either way. Silica's is 9.9 eV against a measured 8.9 (Afanas'ev and Stesmans, 2000).", "The quick quench leaves defects in some films, such as molecules of water, or silicon with under four anions."], "this_stack": {"electron_barrier_ev": 2.463, "hole_barrier_ev": 1.824, "r2scan_gap_at_one_k_point_ev": 1.331}, "mean_of_all_stacks": {"electron_barrier_ev": 2.377, "hole_barrier_ev": 1.91, "percent_with_a_gap": 100.0}, "partly_crystallised": false, "strongest_bragg_peak_of_the_cations": 0.187, "closest_pair_across_without_hydrogen": {"atoms": "Te–Mg", "angstrom": 2.97}, "hydrogens_on_no_anion": 0, "quench_ps": 15.9, "structure_from_learned_potential": {"lattice_angstrom": [[12.271, 0.0, 0.0], [-6.135, 10.627, 0.0], [0.0, 0.0, 26.139]], "sites_fractional": [["Mo", 0.2207, 0.7086, 0.0626], ["Te", 0.8816, 0.3707, 0.9971], ["Te", 0.8862, 0.376, 0.1333], ["Mo", 0.3847, 0.0415, 0.0637], ["Te", 0.0516, 0.709, 0.9957], ["Te", 0.0549, 0.7104, 0.1302], ["Mo", 0.2176, 0.2084, 0.0617], ["Te", 0.8849, 0.8753, 0.9934], ["Te", 0.8836, 0.8731, 0.1323], ["Mo", 0.3855, 0.5448, 0.0617], ["Te", 0.0498, 0.2078, 0.9937], ["Te", 0.0518, 0.2075, 0.1305], ["Mo", 0.5502, 0.8749, 0.0641], ["Te", 0.2166, 0.5413, 0.9933], ["Te", 0.2197, 0.5421, 0.1314], ["Mo", 0.5521, 0.3742, 0.0624], ["Te", 0.2192, 0.0414, 0.9946], ["Te", 0.2183, 0.0441, 0.1318], ["Mo", 0.7185, 0.7089, 0.0626], ["Te", 0.3864, 0.3764, 0.9944], ["Te", 0.3841, 0.377, 0.1298], ["Mo", 0.8856, 0.04, 0.0633], ["Te", 0.553, 0.7128, 0.994], ["Te", 0.551, 0.7075, 0.1318], ["Mo", 0.7165, 0.2085, 0.0656], ["Te", 0.3857, 0.8757, 0.9942], ["Te", 0.384, 0.875, 0.1325], ["Mo", 0.884, 0.5409, 0.0639], ["Te", 0.552, 0.2061, 0.9947], ["Te", 0.5495, 0.2083, 0.1326], ["Mo", 0.0509, 0.8769, 0.0632], ["Te", 0.7198, 0.541, 0.9944], ["Te", 0.7154, 0.5406, 0.1315], ["Mo", 0.0523, 0.3753, 0.0634], ["Te", 0.7191, 0.0437, 0.9974], ["Te", 0.7184, 0.0404, 0.1327], ["Mg", 0.9821, 0.4183, 0.8299], ["O", 0.7879, 0.4208, 0.8065], ["Mg", 0.4747, 0.312, 0.3868], ["O", 0.7289, 0.831, 0.51], ["O", 0.1996, 0.0748, 0.4758], ["O", 0.8957, 0.6482, 0.24], ["O", 0.5002, 0.924, 0.6783], ["O", 0.145, 0.403, 0.6742], ["O", 0.1651, 0.4849, 0.824], ["O", 0.822, 0.8376, 0.7156], ["O", 0.4426, 0.0696, 0.5068], ["Mg", 0.0724, 0.0633, 0.7675], ["Mg", 0.0414, 0.9306, 0.4483], ["O", 0.8103, 0.4416, 0.4132], ["Mg", 0.4872, 0.9414, 0.816], ["Mg", 0.3259, 0.7292, 0.579], ["O", 0.9654, 0.5898, 0.5214], ["Mg", 0.3433, 0.5357, 0.8289], ["O", 0.6233, 0.3976, 0.3415], ["Mg", 0.5324, 0.7242, 0.2957], ["O", 0.188, 0.1284, 0.2989], ["Mg", 0.8557, 0.7246, 0.7654], ["Mg", 0.1538, 0.565, 0.6659], ["O", 0.4978, 0.8602, 0.5602], ["O", 0.9675, 0.3154, 0.4213], ["Mg", 0.523, 0.5576, 0.7368], ["O", 0.1211, 0.8925, 0.874], ["O", 0.6983, 0.3281, 0.5251], ["Mg", 0.0096, 0.0786, 0.2822], ["Mg", 0.8473, 0.902, 0.5697], ["Mg", 0.552, 0.5077, 0.4794], ["O", 0.6767, 0.6075, 0.7754], ["O", 0.7376, 0.5865, 0.494], ["Mg", 0.312, 0.26, 0.5838], ["O", 0.025, 0.5878, 0.6287], ["O", 0.3303, 0.6325, 0.6378], ["Mg", 0.3322, 0.4765, 0.665], ["Mg", 0.3036, 0.487, 0.52], ["Mg", 0.4526, 0.4254, 0.8829], ["Mg", 0.3141, 0.016, 0.4492], ["Mg", 0.2033, 0.7957, 0.3832], ["Mg", 0.7895, 0.0305, 0.8417], ["Mg", 0.1579, 0.4236, 0.4121], ["O", 0.8718, 0.6571, 0.3383], ["O", 0.3963, 0.7446, 0.2595], ["O", 0.6156, 0.453, 0.866], ["O", 0.1592, 0.5938, 0.4065], ["Mg", 0.4442, 0.155, 0.7618], ["O", 0.74, 0.8314, 0.8413], ["Mg", 0.3337, 0.14, 0.2651], ["Mg", 0.6776, 0.6441, 0.8499], ["O", 0.7323, 0.891, 0.6247], ["O", 0.8989, 0.8968, 0.3026], ["Mg", 0.777, 0.1912, 0.4291], ["O", 0.1291, 0.9115, 0.3866], ["Mg", 0.6362, 0.4332, 0.7905], ["Mg", 0.9909, 0.8673, 0.6869], ["Mg", 0.3292, 0.9978, 0.5642], ["O", 0.62, 0.1682, 0.7414], ["Mg", 0.5344, 0.4527, 0.2942], ["O", 0.8605, 0.6884, 0.8559], ["Mg", 0.0268, 0.7071, 0.8628], ["Mg", 0.9763, 0.6076, 0.2965], ["O", 0.497, 0.3456, 0.5758], ["O", 0.684, 0.3775, 0.66], ["O", 0.2386, 0.0772, 0.5897], ["O", 0.4876, 0.3461, 0.7502], ["O", 0.5023, 0.6008, 0.8684], ["O", 0.3992, 0.7473, 0.8279], ["O", 0.4768, 0.8041, 0.4587], ["O", 0.6936, 0.1437, 0.6164], ["O", 0.2234, 0.5929, 0.5279], ["Mg", 0.4132, 0.7415, 0.6983], ["O", 0.6546, 0.9635, 0.7865], ["Mg", 0.6081, 0.1967, 0.6691], ["O", 0.83, 0.1198, 0.7028], ["O", 0.9255, 0.6557, 0.7146], ["O", 0.0945, 0.2649, 0.253], ["O", 0.3835, 0.1296, 0.3872], ["Mg", 0.8077, 0.0007, 0.4798], ["Mg", 0.9806, 0.1769, 0.3894], ["Mg", 0.1152, 0.7564, 0.7356], ["O", 0.1005, 0.2441, 0.7622], ["Mg", 0.8793, 0.2237, 0.6368], ["O", 0.9153, 0.1517, 0.3175], ["O", 0.7112, 0.0922, 0.4931], ["O", 0.3865, 0.8865, 0.3616], ["Mg", 0.7456, 0.3446, 0.3464], ["O", 0.6666, 0.1641, 0.3645], ["Mg", 0.3151, 0.3069, 0.7728], ["O", 0.4553, 0.3305, 0.461], ["Mg", 0.6926, 0.831, 0.7669], ["O", 0.2275, 0.8187, 0.572], ["Mg", 0.1171, 0.23, 0.6744], ["O", 0.5254, 0.5343, 0.6608], ["Mg", 0.2598, 0.2625, 0.4629], ["O", 0.5348, 0.1435, 0.8344], ["Mg", 0.0045, 0.3322, 0.297], ["O", 0.3444, 0.9451, 0.7757], ["Mg", 0.9224, 0.5222, 0.7572], ["O", 0.9825, 0.1477, 0.6227], ["Mg", 0.0978, 0.0101, 0.5413], ["Mg", 0.094, 0.7781, 0.6197], ["Mg", 0.7588, 0.217, 0.5472], ["O", 0.557, 0.7301, 0.721], ["Mg", 0.9766, 0.4717, 0.3935], ["O", 0.3969, 0.0316, 0.2774], ["Mg", 0.9701, 0.8308, 0.3537], ["O", 0.98, 0.0617, 0.8378], ["Mg", 0.7936, 0.9001, 0.362], ["O", 0.007, 0.8349, 0.5103], ["O", 0.3438, 0.4826, 0.7512], ["Mg", 0.6514, 0.0333, 0.7224], ["O", 0.2594, 0.126, 0.7772], ["O", 0.9597, 0.0491, 0.5232], ["Mg", 0.158, 0.4276, 0.7499], ["Mg", 0.8101, 0.4781, 0.4846], ["O", 0.0692, 0.6604, 0.8], ["O", 0.1598, 0.422, 0.3363], ["Mg", 0.2118, 0.0909, 0.3696], ["O", 0.9596, 0.5236, 0.8876], ["Mg", 0.6732, 0.7395, 0.6675], ["O", 0.6196, 0.6327, 0.2796], ["O", 0.9829, 0.4077, 0.7505], ["O", 0.3974, 0.3907, 0.3446], ["Mg", 0.3292, 0.8533, 0.2879], ["Mg", 0.8816, 0.0064, 0.6713], ["O", 0.1514, 0.2091, 0.3957], ["O", 0.1724, 0.8855, 0.6814], ["O", 0.4886, 0.5784, 0.5344], ["Mg", 0.2229, 0.3041, 0.324], ["Mg", 0.5252, 0.9658, 0.4983], ["Mg", 0.9267, 0.2282, 0.757], ["Mg", 0.6744, 0.3978, 0.5871], ["Mg", 0.7332, 0.5471, 0.3831], ["Mg", 0.9332, 0.8837, 0.8499], ["Mg", 0.549, 0.7571, 0.5179], ["O", 0.4514, 0.3128, 0.2435], ["Mg", 0.2863, 0.6923, 0.461], ["O", 0.9401, 0.3185, 0.5674], ["Mg", 0.5161, 0.2535, 0.51], ["Mg", 0.0373, 0.5058, 0.5596], ["O", 0.8111, 0.0461, 0.4074], ["O", 0.8633, 0.2231, 0.8278], ["Mg", 0.8002, 0.7116, 0.2783], ["O", 0.311, 0.4594, 0.4466], ["O", 0.2355, 0.6894, 0.7232], ["Mg", 0.8449, 0.5528, 0.6535], ["Mg", 0.4954, 0.8235, 0.3844], ["Mg", 0.2326, 0.6694, 0.7993], ["Mg", 0.5519, 0.7794, 0.8644], ["Mg", 0.7104, 0.2322, 0.8052], ["O", 0.2951, 0.3472, 0.847], ["Mg", 0.1135, 0.7562, 0.5085], ["O", 0.7471, 0.5804, 0.5999], ["Mg", 0.4364, 0.5349, 0.3892], ["Mg", 0.5677, 0.5346, 0.589], ["Mg", 0.0319, 0.2199, 0.5551], ["Mg", 0.7547, 0.7329, 0.4577], ["O", 0.4197, 0.1302, 0.6797], ["O", 0.2155, 0.3053, 0.537], ["O", 0.6132, 0.6019, 0.4137], ["Mg", 0.2408, 0.6071, 0.3343], ["Mg", 0.3577, 0.9462, 0.6996], ["Mg", 0.7375, 0.067, 0.3371], ["O", 0.0265, 0.8778, 0.7795], ["Mg", 0.6092, 0.953, 0.6163], ["O", 0.4133, 0.6569, 0.3538], ["O", 0.9573, 0.83, 0.6103], ["Mg", 0.4898, 0.3429, 0.6728], ["O", 0.2431, 0.8287, 0.4578], ["O", 0.065, 0.0501, 0.6925], ["O", 0.6097, 0.96, 0.8809], ["O", 0.1603, 0.7104, 0.3116], ["Mg", 0.475, 0.0679, 0.3466], ["O", 0.6391, 0.8849, 0.3343], ["O", 0.8799, 0.8553, 0.4123], ["Mg", 0.8735, 0.6828, 0.5477], ["O", 0.9214, 0.4297, 0.3176], ["Mg", 0.11, 0.2452, 0.8398], ["Mg", 0.79, 0.5027, 0.8724], ["Mg", 0.2078, 0.9635, 0.806], ["O", 0.3, 0.2889, 0.6584], ["Mg", 0.2378, 0.0836, 0.6672], ["H", 0.3757, 0.7194, 0.2244], ["H", 0.9063, 0.6422, 0.2041], ["H", 0.5083, 0.3151, 0.2177], ["H", 0.1496, 0.2982, 0.2241], ["H", 0.983, 0.5085, 0.9208], ["H", 0.518, 0.1609, 0.8684], ["H", 0.1603, 0.9316, 0.9059], ["H", 0.5957, 0.9858, 0.9138]]}, "structure_after_r2scan": {"lattice_angstrom": [[12.271, 0.0, 0.0], [-6.135, 10.627, 0.0], [0.0, 0.0, 26.139]], "sites_fractional": [["Mo", 0.2917, 0.7083, 0.0648], ["Te", 0.963, 0.377, 0.9979], ["Te", 0.9632, 0.3787, 0.1323], ["Mo", 0.4624, 0.0482, 0.0637], ["Te", 0.1289, 0.7116, 0.9957], ["Te", 0.1279, 0.7123, 0.1339], ["Mo", 0.2931, 0.2088, 0.0615], ["Te", 0.9619, 0.8791, 0.9959], ["Te", 0.9618, 0.8795, 0.1311], ["Mo", 0.4629, 0.5523, 0.0625], ["Te", 0.1277, 0.2123, 0.9932], ["Te", 0.1335, 0.211, 0.1318], ["Mo", 0.6334, 0.8805, 0.0639], ["Te", 0.2939, 0.5464, 0.9939], ["Te", 0.297, 0.545, 0.1336], ["Mo", 0.63, 0.3764, 0.0619], ["Te", 0.2965, 0.0438, 0.9938], ["Te", 0.2964, 0.0475, 0.1328], ["Mo", 0.7917, 0.7089, 0.0638], ["Te", 0.4612, 0.3808, 0.9956], ["Te", 0.4621, 0.3808, 0.1289], ["Mo", 0.9631, 0.0495, 0.0637], ["Te", 0.6309, 0.7157, 0.9938], ["Te", 0.6287, 0.7128, 0.1335], ["Mo", 0.7927, 0.2084, 0.0646], ["Te", 0.46, 0.8762, 0.9972], ["Te", 0.4635, 0.8806, 0.1318], ["Mo", 0.9612, 0.5477, 0.0645], ["Te", 0.6298, 0.2095, 0.9935], ["Te", 0.6279, 0.2126, 0.1331], ["Mo", 0.1318, 0.8794, 0.0638], ["Te", 0.7952, 0.5454, 0.9951], ["Te", 0.7904, 0.5408, 0.1328], ["Mo", 0.1336, 0.3785, 0.0642], ["Te", 0.7975, 0.0469, 0.9946], ["Te", 0.7969, 0.0458, 0.1341], ["Mg", 0.9682, 0.4269, 0.8296], ["O", 0.7729, 0.4228, 0.8082], ["Mg", 0.4596, 0.3092, 0.3853], ["O", 0.7153, 0.8287, 0.5097], ["O", 0.1777, 0.0701, 0.4637], ["O", 0.9079, 0.6765, 0.2336], ["O", 0.4867, 0.9259, 0.6791], ["O", 0.1353, 0.4056, 0.6761], ["O", 0.1512, 0.4868, 0.8261], ["O", 0.8102, 0.8426, 0.7171], ["O", 0.4231, 0.0663, 0.5042], ["Mg", 0.0602, 0.0644, 0.7701], ["Mg", 0.0254, 0.9042, 0.4438], ["O", 0.7956, 0.4404, 0.4116], ["Mg", 0.4662, 0.9436, 0.8132], ["Mg", 0.3128, 0.7289, 0.5785], ["O", 0.9501, 0.5875, 0.5217], ["Mg", 0.3296, 0.5368, 0.8313], ["O", 0.6079, 0.3955, 0.3404], ["Mg", 0.5163, 0.7186, 0.2938], ["O", 0.1619, 0.1306, 0.3012], ["Mg", 0.8419, 0.7305, 0.7654], ["Mg", 0.1419, 0.5653, 0.6658], ["O", 0.4852, 0.8607, 0.5599], ["O", 0.9469, 0.3109, 0.4183], ["Mg", 0.5108, 0.5607, 0.7384], ["O", 0.1512, 0.8797, 0.8759], ["O", 0.6822, 0.326, 0.5243], ["Mg", 0.9835, 0.0746, 0.2797], ["Mg", 0.8349, 0.8988, 0.5708], ["Mg", 0.5387, 0.5056, 0.4786], ["O", 0.6647, 0.6092, 0.7779], ["O", 0.7261, 0.5864, 0.4901], ["Mg", 0.2982, 0.2616, 0.5832], ["O", 0.0118, 0.5886, 0.6297], ["O", 0.3188, 0.6346, 0.6378], ["Mg", 0.3199, 0.4779, 0.6655], ["Mg", 0.2866, 0.4855, 0.519], ["Mg", 0.4417, 0.4321, 0.8858], ["Mg", 0.3001, 0.0114, 0.445], ["Mg", 0.1859, 0.7873, 0.38], ["Mg", 0.7788, 0.0392, 0.845], ["Mg", 0.1384, 0.4129, 0.4086], ["O", 0.8514, 0.6491, 0.3326], ["O", 0.3847, 0.7431, 0.2561], ["O", 0.6041, 0.4584, 0.8691], ["O", 0.1421, 0.5871, 0.4026], ["Mg", 0.4252, 0.1556, 0.7605], ["O", 0.7245, 0.8334, 0.8403], ["Mg", 0.3112, 0.1329, 0.2744], ["Mg", 0.6641, 0.6487, 0.8522], ["O", 0.7203, 0.8935, 0.6254], ["O", 0.8784, 0.8918, 0.2989], ["Mg", 0.7587, 0.1877, 0.4293], ["O", 0.1122, 0.9027, 0.38], ["Mg", 0.621, 0.4356, 0.7931], ["Mg", 0.9746, 0.8651, 0.6844], ["Mg", 0.3135, 0.9965, 0.5631], ["O", 0.6013, 0.1696, 0.7434], ["Mg", 0.5176, 0.4478, 0.2928], ["O", 0.8469, 0.6958, 0.8637], ["Mg", 0.0131, 0.7142, 0.8587], ["Mg", 0.961, 0.6037, 0.2924], ["O", 0.4817, 0.3443, 0.5745], ["O", 0.6706, 0.3806, 0.6606], ["O", 0.2216, 0.0774, 0.5852], ["O", 0.4731, 0.3463, 0.752], ["O", 0.4891, 0.6082, 0.8718], ["O", 0.3846, 0.758, 0.8316], ["O", 0.4586, 0.7994, 0.4579], ["O", 0.6792, 0.1452, 0.6175], ["O", 0.2076, 0.5927, 0.5276], ["Mg", 0.4001, 0.7431, 0.6985], ["O", 0.6356, 0.9675, 0.7901], ["Mg", 0.5949, 0.2002, 0.6702], ["O", 0.8138, 0.1197, 0.7054], ["O", 0.9107, 0.6613, 0.7143], ["O", 0.0252, 0.2365, 0.2383], ["O", 0.3626, 0.127, 0.381], ["Mg", 0.7917, 0.0008, 0.4821], ["Mg", 0.9586, 0.1695, 0.3898], ["Mg", 0.1023, 0.7502, 0.7331], ["O", 0.0884, 0.2465, 0.7643], ["Mg", 0.8641, 0.2253, 0.6386], ["O", 0.8926, 0.143, 0.3191], ["O", 0.6935, 0.0907, 0.4937], ["O", 0.3704, 0.8828, 0.3601], ["Mg", 0.7281, 0.3407, 0.3456], ["O", 0.6476, 0.1597, 0.3644], ["Mg", 0.3021, 0.3093, 0.7767], ["O", 0.4394, 0.3277, 0.4594], ["Mg", 0.679, 0.8392, 0.7675], ["O", 0.215, 0.8186, 0.5719], ["Mg", 0.1053, 0.2323, 0.6771], ["O", 0.5116, 0.5346, 0.6619], ["Mg", 0.2456, 0.2669, 0.4616], ["O", 0.5295, 0.127, 0.8423], ["Mg", 0.9773, 0.3199, 0.2944], ["O", 0.3314, 0.9518, 0.773], ["Mg", 0.9012, 0.5188, 0.755], ["O", 0.9709, 0.153, 0.6259], ["Mg", 0.0878, 0.0204, 0.5325], ["Mg", 0.0783, 0.7768, 0.6183], ["Mg", 0.7435, 0.2162, 0.5477], ["O", 0.5443, 0.733, 0.7224], ["Mg", 0.9593, 0.4676, 0.3905], ["O", 0.3796, 0.0253, 0.2746], ["Mg", 0.9532, 0.8243, 0.3473], ["O", 0.9652, 0.0678, 0.8421], ["Mg", 0.7775, 0.8947, 0.361], ["O", 0.9987, 0.8364, 0.5111], ["O", 0.3321, 0.4844, 0.7544], ["Mg", 0.6355, 0.0358, 0.7244], ["O", 0.2461, 0.1288, 0.7817], ["O", 0.9428, 0.0508, 0.5256], ["Mg", 0.1461, 0.4326, 0.7511], ["Mg", 0.7962, 0.4756, 0.4836], ["O", 0.0478, 0.6531, 0.7978], ["O", 0.1387, 0.4124, 0.3297], ["Mg", 0.1848, 0.0887, 0.3756], ["O", 0.9481, 0.5296, 0.8886], ["Mg", 0.6599, 0.7428, 0.6685], ["O", 0.6021, 0.626, 0.2737], ["O", 0.9682, 0.4087, 0.7507], ["O", 0.3839, 0.3909, 0.3445], ["Mg", 0.3147, 0.8472, 0.286], ["Mg", 0.8683, 0.0096, 0.6728], ["O", 0.1347, 0.2211, 0.3968], ["O", 0.1567, 0.8837, 0.6804], ["O", 0.4724, 0.5756, 0.5332], ["Mg", 0.2099, 0.3026, 0.3281], ["Mg", 0.5084, 0.9627, 0.4975], ["Mg", 0.9142, 0.2311, 0.7586], ["Mg", 0.6583, 0.3952, 0.587], ["Mg", 0.719, 0.5464, 0.382], ["Mg", 0.9076, 0.887, 0.8511], ["Mg", 0.5344, 0.7554, 0.5174], ["O", 0.4349, 0.297, 0.2461], ["Mg", 0.267, 0.6848, 0.4588], ["O", 0.9243, 0.3176, 0.5681], ["Mg", 0.5003, 0.2516, 0.5091], ["Mg", 0.0212, 0.504, 0.5606], ["O", 0.7908, 0.0371, 0.4086], ["O", 0.8506, 0.2288, 0.8294], ["Mg", 0.784, 0.7085, 0.2738], ["O", 0.2931, 0.4603, 0.4454], ["O", 0.223, 0.6848, 0.7251], ["Mg", 0.8301, 0.5603, 0.6518], ["Mg", 0.4769, 0.817, 0.3831], ["Mg", 0.2165, 0.6703, 0.8019], ["Mg", 0.5421, 0.7895, 0.8647], ["Mg", 0.6955, 0.2329, 0.807], ["O", 0.2825, 0.3513, 0.8513], ["Mg", 0.1012, 0.7519, 0.5095], ["O", 0.7289, 0.5769, 0.5968], ["Mg", 0.4208, 0.5345, 0.3891], ["Mg", 0.5507, 0.5332, 0.5891], ["Mg", 0.0171, 0.2202, 0.5575], ["Mg", 0.7369, 0.7316, 0.4557], ["O", 0.4039, 0.1329, 0.6787], ["O", 0.1997, 0.3016, 0.5353], ["O", 0.5962, 0.6009, 0.4122], ["Mg", 0.2211, 0.5973, 0.3308], ["Mg", 0.3441, 0.9503, 0.6976], ["Mg", 0.7161, 0.0592, 0.3382], ["O", 0.0099, 0.8799, 0.79], ["Mg", 0.5956, 0.9538, 0.6166], ["O", 0.3941, 0.6512, 0.351], ["O", 0.9346, 0.8174, 0.6111], ["Mg", 0.4749, 0.3438, 0.6741], ["O", 0.2216, 0.8225, 0.4551], ["O", 0.0527, 0.0487, 0.6945], ["O", 0.6286, 0.9632, 0.8942], ["O", 0.1447, 0.7038, 0.3078], ["Mg", 0.4577, 0.0628, 0.3443], ["O", 0.6215, 0.8777, 0.3334], ["O", 0.8654, 0.8432, 0.4084], ["Mg", 0.8575, 0.681, 0.5456], ["O", 0.9009, 0.4243, 0.3141], ["Mg", 0.0965, 0.2519, 0.8418], ["Mg", 0.779, 0.5085, 0.8746], ["Mg", 0.1974, 0.965, 0.8086], ["O", 0.2857, 0.2882, 0.6576], ["Mg", 0.2211, 0.0837, 0.6638], ["H", 0.3601, 0.7125, 0.2218], ["H", 0.9761, 0.7447, 0.2156], ["H", 0.4968, 0.2808, 0.2309], ["H", 0.1049, 0.284, 0.2214], ["H", 0.9779, 0.5175, 0.9209], ["H", 0.5139, 0.1434, 0.8768], ["H", 0.2048, 0.9031, 0.9053], ["H", 0.5933, 0.012, 0.9087]]}, "definitions": "The barrier for holes is the channel's valence edge less the insulator's, and that for electrons is the insulator's conduction edge less the channel's. By our own rule, the glass's valence edge passes over one filled level for every 20 anions, which in oxides usually puts it 0.2 to 0.7 eV under the highest, and with nitrogen can put it further. Its conduction edge passes over up to as many empty levels that are spread over fewer than ten atoms.", "run_times": ["r²SCAN and HSE06 on the channel in our DFT code, 2 runs (3 to 12 atoms): 17 to 235 s each on 16 vCPUs (AMD EPYC, Intel Xeon).", "melt, quench and vibrations of the glass with PET-MAD, 6 runs (132 atoms): 2,167 to 2,276 s each on 4 vCPUs (AMD EPYC).", "r²SCAN relaxation of the glass in our DFT code, 6 runs (132 atoms): 111 to 925 s each on 16 vCPUs (AMD EPYC, Intel Xeon).", "levels of the glass in our DFT code, once with HSE06 and twice with dielectric-dependent PBE0, 6 runs (132 atoms): 323 to 548 s each on 16 vCPUs (AMD EPYC).", "melt and quench of the film with PET-MAD, 16 runs (192 atoms): 2,750 to 3,723 s each on 4 vCPUs (AMD EPYC).", "relaxation of the sheet on the film with PET-MAD and D3, 16 runs (228 atoms): 575 to 1,003 s each on 4 vCPUs (AMD EPYC).", "r²SCAN+rVV10 relaxation of the stack in our DFT code, 16 runs (228 atoms): 122 to 346 s each on 16 vCPUs (AMD EPYC, Intel Xeon)."]}